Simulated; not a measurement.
{"formula": "NaLiHSiB3O8", "space_group": "P2_1/c", "property": "relaxed structure and ground state", "method": {"name": "RPBE", "program": "dft", "in_general": "The crystal is relaxed with density functional theory in a plane-wave PAW code, using RPBE, a GGA functional, with spin. DFT starts from a learned potential's guess (PET-MAD or PET-OMat) where that lies near the starting structure, and from the starting structure too where the guess goes far. A few collinear magnetic orders are tried wherever a moment survives, and the relaxation keeps the starting symmetry unless such an order lowers it. All this is at 0 K, for perfectly ordered crystals, without zero-point energy, spin–orbit coupling, a Hubbard U or long-range dispersion forces."}, "structure": {"cell": {"a": 6.946, "b": 14.207, "c": 7.935, "beta": 124.48}, "sites": [["Na", "4e", 0.0178, 0.0074, 0.2443], ["Li", "4e", 0.465, 0.2044, 0.1163], ["H", "4e", 0.3224, 0.6107, 0.0795], ["Si", "4e", 0.0342, 0.7479, 0.7087], ["B", "4e", 0.2427, 0.1541, 0.6856], ["B", "4e", 0.3104, 0.6533, 0.585], ["B", "4e", 0.4713, 0.0088, 0.7272], ["O", "4e", 0.0472, 0.1564, 0.7152], ["O", "4e", 0.1217, 0.6608, 0.3638], ["O", "4e", 0.1905, 0.2192, 0.5167], ["O", "4e", 0.2576, 0.0534, 0.6289], ["O", "4e", 0.2608, 0.7147, 0.7089], ["O", "4e", 0.3142, 0.5503, 0.6414], ["O", "4e", 0.4634, 0.1797, 0.8748], ["O", "4e", 0.4758, 0.5882, 0.1903]], "relaxed_in": "RPBE", "starting_structure": "a measured one from the Crystallography Open Database", "before_relaxation": {"space_group": "P2_1/c", "cell": {"a": 6.762, "b": 13.802, "c": 7.688, "beta": 124.09}, "sites": [["Na", "4e", 0.0267, 0.0094, 0.2456], ["Li", "4e", 0.462, 0.1995, 0.1383], ["H", "4e", 0.301, 0.6007, 0.064], ["Si", "4e", 0.0378, 0.7461, 0.7048], ["B", "4e", 0.2096, 0.1602, 0.6623], ["B", "4e", 0.308, 0.6507, 0.584], ["B", "4e", 0.471, 0.0022, 0.714], ["O", "4e", 0.0267, 0.1517, 0.7127], ["O", "4e", 0.115, 0.6584, 0.3491], ["O", "4e", 0.1843, 0.2241, 0.5105], ["O", "4e", 0.2543, 0.0506, 0.6239], ["O", "4e", 0.2673, 0.7182, 0.7102], ["O", "4e", 0.3154, 0.544, 0.648], ["O", "4e", 0.4511, 0.1725, 0.8802], ["O", "4e", 0.4701, 0.5949, 0.1638]]}}, "values": {"volume_Å3_per_atom": 10.76, "density_g_per_cm3": 2.26, "formation_energy_eV_per_atom": -2.208, "band_gap_eV": 5.27, "least_direct_gap_eV": 5.27, "magnetic_order": "none"}, "measured": ["Measured at 298 K: a = 6.762 Å, b = 13.802 Å, c = 7.688 Å and β = 124.09° (Whitfield et al., Acta Crystallographica B, 2007; COD 2102838). The relaxed volume is 8.6% larger. In the measured cell, the relaxed fractional coordinates put every atom within 0.22 Å of its measured place."], "notes_on_the_results": {"notes": ["Relaxed NaLiHSiB₃O₈: space group P2_1/c, 60 atoms in the primitive cell, 10.76 Å³ per atom, 2.26 g/cm³", "Neighbours: Na has 6 O at 2.34 to 2.76 Å. Li has 4 O at 1.93 to 2.13 Å [LiO₄ tetrahedron, uneven bonds, angles 103 to 118°; 1 more O at 2.63 Å]. H has 1 O at 0.97 Å, and faces 1 O at 2.38 Å (O–H···O 174°). Si has 4 O (2 at 1.64, 1 at 1.65 and 1 at 1.66 Å) [SiO₄ tetrahedron, angles 106 to 114°]. B1 and B2 have 4 O at 1.46 to 1.53 Å. B3 has 3 O (2 at 1.38 and 1 at 1.41 Å). O1 and O2 have 1 B at 1.48 to 1.50 Å, 1 Si at 1.65 to 1.66 Å (B–O–Si 127 to 130°) and 1 Na at 2.34 to 2.43 Å. O3 and O5 have 1 B at 1.49 to 1.50 Å, 1 Si at 1.64 Å (B–O–Si 138 to 139°) and 1 Li at 1.93 to 1.97 Å. O4 and O6 have 2 B at 1.38 to 1.53 Å (118 to 120° apart) and 2 Na at 2.60 to 2.76 Å. O7 has 2 B at 1.46 Å (122° apart) and 1 Li at 1.94 Å. O8 has 1 H at 0.97 Å, 1 B at 1.41 Å and 1 Li at 2.13 Å. The shortest Li–Si distance is 2.99 Å, Na–Si 3.54 Å, Na–Na 3.75 Å and Si–Si 3.97 Å.", "DFT ends in this structure both from the starting structure and from a learned potential's guess.", "Formation energy: −2.208 eV per atom, from bcc Na (space group Im-3m), bcc Li (space group Im-3m), H₂ molecules, Si (space group Fd-3m), α-rhombohedral B (space group R-3m) and O₂ molecules.", "Magnetism: no moments survive from a start with parallel spins.", "Band gap (RPBE): 5.27 eV, direct, at Γ."]}, "run_times": {"this_calculation": ["The learned potential PET-MAD, first guess at the structure, which DFT may not use (60 atoms): 22 s on 4 vCPUs (AMD EPYC).", "RPBE single point, 3 runs (60 atoms): from 13 s (64 k-points) to 19 s (18 k-points, spin-polarised) on 16 vCPUs, summing to 46 s.", "RPBE relaxation, 2 runs (60 atoms): 11 s (12 k-points, 8 steps) and 17 s (18 k-points, 9 steps) on 16 vCPUs (AMD EPYC).", "RPBE single point with band energies, 2 runs (60 atoms, 18 k-points): 12 s (bands at 5 k-points) and 32 s (bands at 57 k-points) on 16 vCPUs.", "Together these used 33 vCPU-minutes."]}}